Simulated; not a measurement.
{"formula": "MgHg2CdSe4", "space_group": "I-42m", "property": "piezoelectric response", "method": {"name": "r²SCAN+rVV10, from the Berry phases and stresses of strained cells, the Born charges and the vibrations at Γ, at 0 K, with the response to a field in r²SCAN", "program": "dft", "known_error": "In our tests of r²SCAN on three crystals like wurtzite, d₃₃ was 2 to 20% from the measured one, and a soft crystal's coefficients, or those whose electrons' and atoms' parts largely cancel, can be much further off."}, "notes": ["The coefficients are the independent ones of one domain, in Voigt's notation, with x along a and y in the plane of a and b. e is for a held strain, and d for a free crystal.", "The values leave out spin–orbit coupling.", "The remaining notes are on the crystal's structure and ground state.", "Without spin–orbit coupling, a narrow gap in r²SCAN+rVV10 of a compound of Sb, Te, Hg or Tl can be too wide as well as too narrow."], "values": {"largest_longitudinal_e_C_per_m2": 0.39, "largest_longitudinal_d_pC_per_N": 9.3, "largest_shear_d_pC_per_N": 17.4, "size_of_hydrostatic_d_pC_per_N": 0.0, "largest_longitudinal_g_mV_m_per_N": 67.2, "largest_thickness_coupling_k2_percent": 1.4, "largest_shear_thickness_coupling_k2_percent": 4.1, "largest_clamped_film_e31f_C_per_m2": 0.4, "largest_harvesting_figure_GPa": 1.2, "e_C_per_m2": {"e14": 0.36, "e36": 0.29}, "d_pC_per_N": {"d14": 17.4, "d36": 13.5}, "elastic_constants_GPa": {"C11": 63.6, "C12": 48.3, "C13": 47.5, "C33": 61.1, "C44": 20.6, "C66": 21.3}}, "structure": {"cell": {"a": 6.097, "c": 12.075}, "sites": [["Mg", "2a", 0, 0, 0], ["Hg", "4d", 0, 0.5, 0.25], ["Cd", "2b", 0, 0, 0.5], ["Se", "8i", 0.2445, 0.2445, 0.1208]], "relaxed_in": "r²SCAN+rVV10", "starting_structure": "a calculated one from the Alexandria database"}, "ground_state": {"method": "r²SCAN+rVV10", "program": "dft", "energy_above_hull_meV_per_atom": 28, "magnetic_order": "none"}, "notes_on_the_results": {"notes": ["The longitudinal e is largest in size along (x, y, z) = (0.58, 0.58, 0.58), at +0.39 C/m². Of that, −0.84 comes from the electrons with the atoms held, and +1.23 from the atoms' shifts.", "A plate's most nearly longitudinal thickness vibration has a coupling k² of up to 1.4%, with the plate's normal along (x, y, z) = (0.56, 0.56, 0.61). Along it, the static permittivity with the cell held is 15.0, and the stiffness against stretching is 80 GPa. A shear thickness vibration's k² is up to 4.1%, with the normal along the lattice's [110]. Its motion is along (x, y, z) = (0.00, 0.00, 1.00), with an e of 0.36 C/m² in size and a stiffness at zero field of 20.6 GPa. The static permittivity along that normal is 16.5.", "In a film that its substrate holds in the plane, the transverse coefficient e₃₁,f, which is the charge on its faces for a stretch in the plane, is up to 0.40 C/m² in size, with the film's normal along (x, y, z) = (0.57, 0.57, 0.60). With that normal, e₃₁,f is −0.40 C/m² for a stretch along (x, y, z) = (−0.42, −0.42, 0.80), against −0.36 for one across that. Of the −0.40, +0.83 comes from the electrons with the atoms held, and −1.23 from the atoms' shifts. The harvesting figure e₃₁,f²/ε is up to 1.2 GPa, with the normal along (x, y, z) = (0.56, 0.56, 0.61), where the film's relative permittivity is 15.2.", "In size, the largest longitudinal d is 9.3 pC/N, along (x, y, z) = (0.58, 0.58, 0.58). The largest voltage coefficient g of a plate with electrodes on its faces, which is d over the free crystal's permittivity, both along its normal, is 67.2 mV m/N, along (x, y, z) = (0.56, 0.56, 0.62). The largest shear coefficient of any cut is 17.4 pC/N in size, with the field along a, and the shear in the plane normal to the field. The crystal isn't polar, so an equal pressure on all sides gives no polarisation."]}, "run_times": {"this_property": ["r²SCAN+rVV10 finite-difference Γ-point phonons with their ground state, 2 runs (8 atoms): 82 s (200 k-points) and 4.2 min (800 k-points) on 16 vCPUs (AMD EPYC).", "r²SCAN DFPT permittivity and Born charges with their ground state (8 atoms, 200 k-points, further k-points of its own for the field's response): 44 s on 16 vCPUs (AMD EPYC).", "r²SCAN+rVV10 single point with Berry-phase polarisation (8 atoms, 8×8×8 k-mesh): 1.7 min on 4 vCPUs (AMD EPYC).", "r²SCAN+rVV10 single point with Berry-phase polarisation, 4 runs (8 atoms, 8×8×8 k-mesh): 51 to 66 s each on 16 vCPUs (AMD EPYC), summing to 3.8 min.", "Together these used 2.8 vCPU-hours."]}}